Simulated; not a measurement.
{"formula": "BaSr2MgSi2O8", "space_group": "P-3m1", "property": "point defect", "of": {"defect": "Ba vacancy"}, "method": {"name": "HSE06 supercell at one k-point, with the atoms held where r²SCAN left them after a search in PBEsol, and corrected for its size", "program": "VASP 6.6.1, with our DFT code for the band gap and the permittivities, and pydefect 0.10.1 for the correction", "known_error": "This sort of defect wasn't checked systematically, but donors' levels deeper than 0.1 eV were 0.3 eV from measured ones on average, and anion vacancies' 0.5 eV; it binds localised holes less deeply than our study in r²SCAN, by up to 2 eV in the widest gaps."}, "notes": ["Charges from +2 to −2 were calculated, in a supercell of 84 atoms whose images lie 9.5 Å apart. There, at one mean-value k-point, away from Γ, VASP relaxed 29 defect structures with PBEsol, and then, with r²SCAN, the best at each charge that the defect held. A relaxation stops, often at its first step in the second functional, once it is predicted to gain under 4 meV more in the first or 8 meV in the second, and that gain is counted. One that runs out of steps may have up to 50 meV left. The size correction (after Kumagai and Oba) uses a static permittivity of 9.8 to 18.4 by axis.", "The remaining notes are on the crystal's structure and ground state.", "The gap in r²SCAN is typically 20 to 30% too narrow, by our tests."], "caution": "Some of these results are doubtful; see the notes after them.", "values": {"host_band_gap_eV": 6.66, "stable_charges": [0, -1, -2], "further_charges_may_be_stable": true, "transition_levels": [{"charges": "0/-1", "above_valence_band_eV": 0.89, "below_conduction_band_eV": 5.77}, {"charges": "-1/-2", "above_valence_band_eV": 0.99, "below_conduction_band_eV": 5.67}]}, "structure": {"cell": {"a": 5.495, "c": 7.02}, "sites": [["Ba", "1a", 0, 0, 0], ["Sr", "2d", "1/3", "2/3", 0.3381], ["Mg", "1b", 0, 0, 0.5], ["Si", "2d", "1/3", "2/3", 0.7706], ["O", "2d", "1/3", "2/3", 0.9988], ["O", "6i", 0.1751, 0.8249, 0.6771]], "relaxed_in": "r²SCAN", "starting_structure": "a calculated one from the Materials Project"}, "ground_state": {"method": "r²SCAN", "program": "our DFT code", "energy_above_hull_meV_per_atom": 0, "magnetic_order": "none"}, "notes_on_the_results": {"notes": ["VASP then ran HSE06 on three of the defect's structures and on the perfect cell, with the atoms held. Those are the states that were stable in r²SCAN or might become so. The valence-band top is the perfect cell's highest level, moved by r²SCAN's step from its k-point to the true top, and the gap of 6.7 eV is HSE06's by our DFT code.", "A hybrid can put a charge's structures and spins in another order than r²SCAN does, and tends to favour bonds between anions. So any other one that r²SCAN had relaxed was to be repeated too, if by r²SCAN's differences of energy it would come within 0.2 eV of being stable in HSE06, within 0.5 eV at a charge that HSE06 hadn't yet run, or within 0.8 eV where it has more such bonds than r²SCAN's choice. That added two runs, at a charge of 0. By those, the charge of 0 comes out stable too. Three further states at a charge of +2 and +1 were left out, since r²SCAN holds their carriers only loosely. One of them is probably stable all the same.", "As the Fermi level rises through the gap, the defect's charge seems to go from 0 to −1, then −2. (0/−1) lies 0.89 eV above the valence-band top and 5.77 eV below the conduction-band bottom. (−1/−2) lies 0.99 eV above the valence-band top and 5.67 eV below the conduction-band bottom. No positive state was found to be stable in the gap.", "Counting from the valence-band top, the study from r²SCAN's energies, in the same gap, has (0/−1) not settled; (−1/−2) at 1.71 eV. That study's energy at a charge of −1 isn't plain r²SCAN's, whose self-interaction tends to spread a carrier. The trapped hole's energy is taken from its orbital, as calculated in the same structure without that carrier.", "At a charge of −2, its 12 nearest O (at first 2.81 to 3.17 Å away) move about 0.1 Å outwards. At a charge of −1, with one unpaired electron and 89% of the atoms' spin on two O, its 12 nearest O (at first 2.81 to 3.17 Å away) move by up to 0.4 Å outwards. At a charge of 0, its 12 nearest O (at first 2.81 to 3.17 Å away) move by up to 0.4 Å outwards and 0.3 Å inwards, and two O have formed a bond of 1.53 Å.", "At a charge of 0, HSE06 leaves a force of 1.1 eV/Å, net of any in the perfect cell, on an atom, so that state might gain up to some tenths of an eV by relaxing. With self-interaction taken out, the study in r²SCAN traps a hole 1.71 eV from the valence-band top, at a charge of −1. Methods can differ by half an eV or more on such a carrier, even on one structure.", "At a charge of 0 or above, the vacancy's holes can bond the anions around it in many ways. So further starting structures brought those anions together, or moved one towards the empty site. The most promising new structures, if any, were also relaxed in r²SCAN, and count where it finds them clearly lower. A still lower one isn't ruled out. At a charge of +1, r²SCAN's own state would be stable. It is left out, since this method can't put a further hole's energy on the same footing as the trapped first one's, so the defect may well turn positive.", "The charge −1 is stable by only 0.05 eV, which is within this method's error, so it may not be stable at all. HSE06 often makes so wide a gap too narrow, by a few tenths of an eV or, in the widest, by over 2 eV, so levels may lie further from one edge or both than is given, and one just inside the true gap may be missed.", "Separate calculations, on this crystal or similar ones, suggest that, at a charge of 0, −1 or −2, the vacancy may have a lower structure than this search found, in which an atom of another element has left its own site for the empty one. So a level may be off by some tenths of an eV. The values and notes are for the structures that were found, which may persist behind a barrier that wasn't calculated."]}, "run_times": {"this_property": ["Our DFT code, r²SCAN single point (14 atoms, 72 k-points): 6 s on 4 vCPUs (AMD EPYC).", "Our DFT code, HSE06 single point (14 atoms, 36 k-points): 16 s on 16 vCPUs (AMD EPYC).", "Our DFT code, r²SCAN single point with band energies (14 atoms, 108 k-points, bands at 4 k-points): 10 s on 4 vCPUs (AMD EPYC).", "Our DFT code, r²SCAN DFPT Γ-point phonons, permittivity and Born charges with their ground state (14 atoms, 72 k-points, further k-points of its own for the field's response): 21 s on 16 vCPUs (AMD EPYC).", "pydefect, finite-size charge corrections, 35 runs: 2 to 9 s each on 4 vCPUs, summing to 1.9 min.", "Its runs, timed or not, include those on the perfect crystal, and the semilocal search for the defect's structures."]}}